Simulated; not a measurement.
{"formula": "YMn2C2", "space_group": "Fddd", "property": "Bader charges", "method": {"name": "r²SCAN, with Bader's analysis of the density", "program": "our DFT code", "known_error": "In our tests on over 100 crystals, our DFT code's and VASP's mean charges of an element differed by 0.01 e in the median, and by about 0.3 e at most, in perchlorates, where our DFT code's match a calculation with all the electrons."}, "notes": ["A Bader charge is not an oxidation state: in a salt it's usually smaller, and in an alloy it also counts how the atoms share the space.", "Our own script averages the atoms' charges, and gives any maximum of the density on a bond between two like atoms of a non-metal or metalloid to those atoms.", "Electrons between the atoms, as in an electride, count as an atom's unless the density has a maximum there.", "The remaining notes are on the crystal's structure and ground state.", "r²SCAN can give a metal moments that are too large, or that the real one lacks, and can choose the wrong order."], "structure": {"origin_choice": 2, "cell": {"a": 6.29, "b": 8.584, "c": 8.828}, "sites": [["Y", "8a", 0.125, 0.125, 0.125], ["Mn", "16g", 0.125, 0.125, 0.49], ["C", "16f", 0.125, 0.426, 0.125]], "relaxed_in": "r²SCAN", "starting_structure": "a calculated one from the Open Quantum Materials Database"}, "values": {"mean_charges_e": {"Y": 1.7, "Mn": 0.76, "C": -1.61}, "mean_basin_volumes_Å3": {"Y": 14.0, "Mn": 10.2, "C": 12.6}}, "ground_state": {"method": "r²SCAN", "program": "our DFT code", "energy_above_hull_meV_per_atom": 69, "magnetic_order": "antiferromagnetic"}, "run_times": {"this_property": ["Our DFT code, r²SCAN single point with Bader charges (10 atoms, 720 k-points, spin-polarised): 61 s on 16 vCPUs (AMD EPYC)."]}}